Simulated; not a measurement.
{"formula": "TiSi", "space_group": "Pnma", "property": "phonon-limited electrical resistivity", "method": {"name": "Harmonic phonons and their coupling to the electrons by linear response in r²SCAN, without spin–orbit coupling, and then the Boltzmann equation, whose result our own script scales to the converged plasma energy", "program": "dft", "known_error": "In our tests it gave 0.35 to 1.6 times the measured resistivities of 37 compounds, and typically 0.85 times."}, "notes": ["The mesh of phonons stands for a supercell 13 Å wide. The electrons' smearing of 0.4 eV, with which the phonons were calculated, can hide a weak charge-density wave.", "The resistivity that is given without an axis is the inverse of the conductivity's mean over directions, the mean free path is a mean too, and the plasma energy a root mean square.", "In our tests on 20 superconductors, λ in r²SCAN was typically 1.5 times the value inferred from experiment."], "caution": "Some of these results are doubtful; see the notes after them.", "values": {"resistivity_300K_microohm_cm": 21, "resistivity_by_axis_300K_microohm_cm": {"a": 21, "b": 20, "c": 21}, "resistivity_rise_300K_percent_per_K": 0.42, "resistivity_77K_microohm_cm": 1.6, "resistivity_of_8nm_wire_along_best_of_three_axes_300K_microohm_cm": 55, "current_weighted_mean_free_path_300K_nm": 16, "drude_lifetime_300K_fs": 39, "electronic_thermal_conductivity_by_wiedemann_franz_300K_W_per_m_K": 35, "plasma_energy_eV": 2.5, "root_mean_square_fermi_speed_1e6_m_per_s": 0.38, "states_of_both_spins_at_fermi_level_per_eV_per_atom": 0.23, "electron_phonon_coupling_lambda": 0.12, "transport_electron_phonon_coupling": 0.12, "phonon_energy_below_which_half_of_the_transport_coupling_lies_meV": 29}, "measured": ["The measured resistivity is about 60 μΩ cm, at 300 K (quoted by Hsu et al., Nanoscale Research Letters, 2012).", "A measured resistivity includes scattering by defects, and in a magnet by spins.", "Measured: resistivity 63 μΩ cm (orthorhombic).", "Measured: resistivity 63 μΩ cm (298 K).", "Measured: resistivity 61 μΩ cm (B27)."], "structure": {"cell": {"a": 6.513, "b": 3.628, "c": 4.99}, "sites": [["Ti", "4c", 0.1759, 0.25, 0.1282], ["Si", "4c", 0.044, 0.25, 0.6449]], "relaxed_in": "r²SCAN", "starting_structure": "a calculated one from the Materials Project"}, "ground_state": {"method": "r²SCAN", "program": "dft", "energy_above_hull_meV_per_atom": 0, "magnetic_order": "none"}, "notes_on_the_results": {"notes": ["The ground state is a semimetal, whose bands overlap by under 0.5 eV, so the values depend strongly on where the functional puts the bands' edges. Two such crystals that we compared with measurements got only about a third of their measured resistivities.", "In μΩ cm, the resistivity is 1207 times the transport coupling, λ_tr, over the square of the plasma energy in eV, times 0.87 for how fully 300 K excites the phonons, and times 1.00 for the rest: the current favours the states that scatter least, and the bands change within kT of the Fermi level. The rise with temperature and the value at 77 K are by Ziman's formula, which at 77 K lay 10 to 80% above the full Boltzmann equation in our tests.", "The wire is a square one along b, the best of three directions at right angles, whose walls scatter every electron diffusely.", "The mean free path isn't scaled to the converged plasma energy, and its convergence with the mesh for the Fermi surface wasn't checked. With an eighth of the points on the mesh for the Fermi surface, the resistivity comes out 6% lower, and changes by up to 9% along single directions, and the wire's differs by 22%. That is usually mostly the coarser mesh's own error, and no error bar. The full mesh's density of states is within 3% of the converged one. The phonons' own mesh wasn't refined. The phonons were calculated directly at only some of the wavevectors that would double the primitive cell, so an instability there could be missed. They are only interpolated at q = (0, 0, 0.5), q = (0, 0.5, 0), q = (0, 0.5, 0.5), q = (0.5, 0, 0), q = (0.5, 0, 0.5) and q = (0.5, 0.5, 0.5) in the reciprocal axes of the cell that is given."]}, "run_times": {"this_property": ["r²SCAN single point, 2 runs (8 atoms): 5 s (80 k-points) and 7 s (700 k-points) on 4 vCPUs.", "r²SCAN relaxation (8 atoms, 320 k-points, 3 steps): 14 s on 4 vCPUs (Intel Xeon 6975P-C).", "r²SCAN DFPT electron–phonon coupling with its ground state, Boltzmann resistivity and Eliashberg equations (8 atoms, 486 k-points, 18-point q-mesh, 9,216-point fine k- and q-mesh): 40 min on 60 vCPUs (AMD EPYC).", "Together these used 40 vCPU-hours."]}}